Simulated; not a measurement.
{"formula": "In4As3S", "space_group": "I-42m", "property": "relaxed structure and formation energy", "method": {"name": "r²SCAN+rVV10", "program": "dft", "known_error": "On compounds with a large volume per atom in our tests, it missed measured formation enthalpies by 0.06 eV per atom and volumes by 1.7% on average. Its competing phases and elements may have used one too. Put on one zero, their energies agreed within 0.13 meV per atom in nine of ten, but about one magnetic run in fifty ended in another state."}, "notes": ["A learned potential took the relaxation's first steps, and DFT finished it. No distortion of lower symmetry was looked for, except any that an order of spins or orbitals brings, so the crystal may be unstable against one.", "The hull is built from a list of measured and predicted phases of these elements, in the same method. Most of those were relaxed by a learned potential and then loosely by DFT, which in a few left the potential's cell as it was.", "The states at the Fermi level are averaged over about 0.1 eV.", "A label such as As1 counts that element's sites, in the structure's order.", "The formation energy is relative to fcc In, grey As and orthorhombic S₈.", "Our list of phases has no other structure of this formula, so none was compared."], "structure": {"cell": {"a": 6.129, "c": 12.191}, "sites": [["In", "8i", 0.2497, 0.2497, 0.375], ["As", "2a", 0, 0, 0], ["As", "4d", 0, 0.5, 0.25], ["S", "2b", 0, 0, 0.5]], "relaxed_in": "r²SCAN+rVV10", "before_relaxation": {"source": "a calculated one from the Alexandria database", "space_group": "I-42m", "cell": {"a": 6.225, "c": 12.404}, "sites": [["In", "8i", 0.2497, 0.2497, 0.3748], ["As", "2a", 0, 0, 0], ["As", "4d", 0, 0.5, 0.25], ["S", "2b", 0, 0, 0.5]]}}, "values": {"formation_energy_eV_per_atom": -0.335, "energy_above_hull_meV_per_atom": 112, "cohesive_energy_eV_per_atom": 3.19, "band_gap_eV": 0.0, "states_at_fermi_level_per_eV_per_atom": 0.25, "unenhanced_sommerfeld_coefficient_mJ_per_K2_per_mol_of_atoms": 0.59, "density_g_per_cm3": 5.19, "volume_Å3_per_atom": 28.63, "magnetic_order": "none", "dimensions_of_bonding": 3, "is_polar": false, "nearest_neighbours_Å": {"In–As": 2.65, "In–S": 2.65}, "neighbours": {"In": "1 S at 2.65 Å and 3 As at 2.65 Å [InSAs₃ tetrahedron]", "As1": "4 In at 2.65 Å", "As2": "4 In at 2.65 Å", "S": "4 In at 2.65 Å"}, "lowest_mixture_of_other_formulas": [{"formula": "InAs", "space_group": "F-43m", "share_of_atoms": 0.75, "formation_energy_eV_per_atom": -0.36, "structure_is_from": "the Materials Project"}, {"formula": "InS", "space_group": "Pnnm", "share_of_atoms": 0.25, "formation_energy_eV_per_atom": -0.706, "structure_is_from": "the Materials Project"}], "energy_above_that_mixture_meV_per_atom": 112}, "notes_on_the_results": {"notes": ["Through its 3 As and 1 S, In shares corners with 12 In (In–S/As–In 109 to 110°).", "No moments survive from a start with parallel spins."]}, "run_times": {"relaxation_and_ground_state": ["The learned potential PET-MAD, first guess at the structure, which DFT may not use (8 atoms): 11 s on 4 vCPUs (AMD EPYC).", "r²SCAN+rVV10 single point, 4 runs (8 atoms): from 7 s (147 k-points, light settings) to 18 s (392 k-points) on 4 vCPUs, summing to 56 s.", "r²SCAN+rVV10 relaxation (8 atoms, 200 k-points, 4 steps): 20 s on 4 vCPUs (Intel Xeon Platinum 8488C).", "r²SCAN+rVV10 single point with band energies (8 atoms, 200 k-points, bands at 112 k-points): 30 s on 4 vCPUs (Intel Xeon 6975P-C).", "Together these used 7.8 vCPU-minutes."]}}